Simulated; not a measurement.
{"formula": "Fe2B", "space_group": "Fddd", "property": "plasma frequency and Fermi velocity", "method": {"name": "r²SCAN", "program": "The DFT code and BoltzTraP2 26.3.1", "known_error": "In our tests on 28 metals, its plasma frequencies missed the measured ones by 13% in the median and were mostly too high, most of all in the magnets Fe and FeSn, at 1.7 and 2.6 times the measured."}, "notes": ["BoltzTraP2 interpolated the bands from 818 irreducible k-points. The sums over the Fermi surface are at 300 K, without spin–orbit coupling. The plasma frequency is Drude's, unscreened. All electrons are taken to have one mean free path λ, which isn't calculated. Correlations that make electrons heavier are left out.", "These are the figures of the magnetic order that is given, and can change much with that order.", "The remaining notes are on the crystal's structure and ground state.", "r²SCAN puts the magnetic metals Cr, Fe and Co too low in energy beside many of their compounds, so one that has been made can seem unstable, most of all where that element is among its competing phases.", "r²SCAN can give a metal moments that are too large, or that the real one lacks, and can choose the wrong order."], "values": {"plasma_frequency_eV": 3.7, "rms_fermi_velocity_1e5_m_per_s": 2.96, "resistivity_times_mean_free_path_1e-16_ohm_m2": 13.1, "lowest_plasma_frequency_eV": 3.37, "highest_plasma_frequency_eV": 3.91, "resistivity_times_mean_free_path_along_best_axis_1e-16_ohm_m2": 11.5, "resistivity_times_mean_free_path_along_worst_axis_1e-16_ohm_m2": 18.0, "spin_polarisation_of_current_percent": 38}, "structure": {"origin_choice": 2, "cell": {"a": 4.178, "b": 7.263, "c": 14.507}, "sites": [["Fe", "16f", 0.125, 0.2912, 0.125], ["Fe", "16g", 0.125, 0.125, 0.5418], ["B", "16g", 0.125, 0.125, -0.0001]], "relaxed_in": "r²SCAN", "starting_structure": "a calculated one from the Alexandria database"}, "ground_state": {"method": "r²SCAN", "program": "dft", "energy_above_hull_meV_per_atom": 6, "magnetic_order": "ferromagnetic"}, "notes_on_the_results": {"notes": ["The plasma frequency is 3.91 eV along a, 3.80 along b and 3.37 along c, with a root mean square of 3.70.", "The resistivity times λ is 11.5 × 10⁻¹⁶ Ω m² along b, 11.7 along a and 18.0 along c, with a harmonic mean of 13.1.", "The mean plasma frequency is 3.07 eV for the majority spin and 2.07 eV for the minority spin, which add in squares. In these sums the two spins have 0.13 and 0.42 states per eV and atom, with root-mean-square velocities of 5.11 and 1.88 × 10⁵ m/s. With one relaxation time, the current's spin polarisation is 38%, in favour of the majority spin.", "The remaining notes are on the crystal's structure and ground state.", "The crystal lies 6 meV per atom above another structure of this formula, a measured one (COD 1511153) in space group I4/mcm."]}, "run_times": {"this_property": ["r²SCAN single point with band energies, 6 runs (12 atoms, 768 k-points, spin-polarised): from 17 s (bands at 320 k-points) to 27 s (bands at 409 k-points) on 16 vCPUs (AMD EPYC), summing to 2.2 min.", "BoltzTraP2, band interpolation and Boltzmann transport, 3 runs (12 atoms, 15 bands): from 7 s (120 irreducible k-points) to 8 s (818 irreducible k-points) on 4 vCPUs (AMD EPYC), summing to 22 s.", "Together these used 37 vCPU-minutes."]}}